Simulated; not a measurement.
{"formula": "Pr3Ni4Ge4", "space_group": "Immm", "property": "plasma frequency and Fermi velocity", "method": {"name": "r²SCAN", "program": "Our DFT code and BoltzTraP2 26.3.1", "known_error": "In our tests on 28 metals, its plasma frequencies missed the measured ones by 13% in the median and were mostly too high, most of all in the magnets Fe and FeSn, at 1.7 and 2.6 times the measured."}, "notes": ["BoltzTraP2 interpolated the bands from 507 irreducible k-points. The sums over the Fermi surface are at 300 K, without spin–orbit coupling. The plasma frequency is Drude's, unscreened. All electrons are taken to have one mean free path λ, which isn't calculated. Correlations that make electrons heavier are left out.", "The remaining notes are on the crystal's structure and ground state.", "Pr is calculated as trivalent, with its 4f electrons held in the core, so their moment and levels are left out. Its PAW file is pslibrary's, regenerated with an added f projector that was set by agreement with VASP."], "caution": "The crystal's structure or ground state is in some doubt; see the notes after the results.", "values": {"plasma_frequency_eV": 3.47, "rms_fermi_velocity_1e5_m_per_s": 3.55, "resistivity_times_mean_free_path_1e-16_ohm_m2": 15.4, "lowest_plasma_frequency_eV": 2.89, "highest_plasma_frequency_eV": 3.75, "resistivity_times_mean_free_path_along_best_axis_1e-16_ohm_m2": 12.8, "resistivity_times_mean_free_path_along_worst_axis_1e-16_ohm_m2": 26.0}, "structure": {"cell": {"a": 4.162, "b": 4.184, "c": 23.764}, "sites": [["Pr", "2a", 0, 0, 0], ["Pr", "4j", 0.5, 0, 0.1506], ["Ni", "4i", 0, 0, 0.2484], ["Ni", "4j", 0.5, 0, 0.4006], ["Ge", "4i", 0, 0, 0.4461], ["Ge", "4j", 0.5, 0, 0.3004]], "relaxed_in": "r²SCAN", "starting_structure": "a calculated one from the Materials Project"}, "ground_state": {"method": "r²SCAN", "program": "our DFT code", "energy_above_hull_meV_per_atom": 0, "magnetic_order_without_4f_moments": "none"}, "notes_on_the_results": {"notes": ["The plasma frequency is 3.75 eV along b, 3.70 along a and 2.89 along c, with a root mean square of 3.47. On their own k-mesh, these sums have 0.69 states per eV and atom at the Fermi level.", "The resistivity times λ is 12.8 × 10⁻¹⁶ Ω m² along b, 12.9 along a and 26.0 along c, with a harmonic mean of 15.4.", "The remaining notes are on the crystal's structure and ground state.", "Learned potentials relaxed some other structures of this formula and put them higher, and DFT didn't calculate them, so one may still be lower."]}, "run_times": {"this_property": ["Our DFT code, r²SCAN single point with band energies, 5 runs (11 atoms, 240 k-points): from 13 s (bands at 82 k-points) to 24 s (bands at 507 k-points) on 16 vCPUs (AMD EPYC), summing to 95 s.", "BoltzTraP2, band interpolation and Boltzmann transport, 3 runs (11 atoms, 9 bands): from 4 s (82 irreducible k-points) to 6 s (507 irreducible k-points) on 4 vCPUs (AMD EPYC), summing to 15 s.", "Together these used 26 vCPU-minutes."]}}